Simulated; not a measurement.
{"step": "Ti(HCl)(NH)Cl* → Ti(NH)Cl* + HCl*", "face": "TiN(100)", "about": "Part of a network of reactions for the thermal atomic layer deposition of TiN on itself. The slab was cut from the crystal at rev-vdW-DF2's lattice (a = 4.230 Å), and is 6.4 Å thick, with its lowest 50% of atoms held and N and Ti outermost. In rev-vdW-DF2 it had the lowest surface energy of 6 endings with the film's own formula, of 6 low-index faces that aren't polar, each in its smallest cell. In rev-vdW-DF2's tests of this slab with Cl, CO and an adatom, a finer k-mesh than the energies' moved an energy of adsorption by up to 0.03 eV (1.4%), a wider cell (where the site was the same) by 0.010 eV (0.5%), and more held layers by 0.12 eV (6.2%), where the percentages are of those energies' mean size. Its low work function can bring the program's warning of density in the vacuum, but 7.5 Å more vacuum moved the energies of NH₃, NH₂ and Br by under 0.001 eV (0.1% of their binding). Vibrations are taken on a rigid slab, so by the reduced mass the stretch of a bond to one of its N, other than H's, can be a quarter or more too low.", "method": "Plane-wave PAW DFT in our DFT code. rev-vdW-DF2 made the structures and vibrations, from starts that learned potentials proposed, and r²SCAN+rVV10, optB88-vdW and RPBE are single points on those structures. optB88-vdW is close kin to rev-vdW-DF2, so their agreement shows little, and RPBE has no dispersion, so it binds large fragments too weakly. A star marks what is adsorbed. Each fragment is alone in its cell on a clean face, where a film that grows is crowded and rough. Energies are electronic, with no zero-point energy unless they say so. The slab is Ti48N48, with its lowest 48 atoms held, in a cell of 1.07 nm² by 27.5 Å, with a dipole correction. Its k-mesh is 2×2 shifted for structures and 3×3 for energies, which are extrapolated from a Gaussian smearing of 0.2 eV. Each energy had a search for lower electronic states. rev-vdW-DF2's also tested for a magnet, and the other methods have spin only where it found one. Wavenumbers are with the slab held still, so by the reduced mass the stretch of a bond to one of its atoms is too low, by up to about half where that atom is much the lighter. Reactants and products are each at their lowest found, and apart, from runs that aren't among those timed here. Atoms count as bonded within 1.22 times the sum of their covalent radii plus 0.1 Å, and hollows of different stacking aren't told apart.", "search": "The learned potential PET-MAD began 18 scans and 40 guesses with the bonds half made, and refined the lowest, which it also tried at 24 other places. Another learned potential climbed from 32 copies of the lowest tops. DFT tried 2 of the lowest paths, and a lower one may exist. Moves between sites and conformers are taken to be faster than the step. One calculator jumped between all these structures, which is the likely cause of any warning on its trajectory's energy.", "known_errors": ["Against 15 barriers of small molecules on Ru, Rh, Ir and NiAl, derived from measurements (three are those of functionals that match molecular beams, one of them RPBE), the mean absolute error was 0.41 eV (46% of the mean size) in rev-vdW-DF2, 0.50 (55%) in r²SCAN+rVV10, 0.35 (39%) in optB88-vdW and 0.16 (18%) in RPBE. On average rev-vdW-DF2 put the 7 from the gas 0.56 eV (77%) too low, the 5 splittings on the surface 0.29 eV (31%) too low and the 3 recombinations 0.28 eV (22%) too high. In rev-vdW-DF2, 29 differences between them of over 0.2 eV (0.87 on average) were 58% off, and 86% had the right sign. So rev-vdW-DF2 missed our pass mark (0.2 eV and 25%, with differences under 50% off and 85% right in sign). RPBE met it. Trends between faces are barely tested. No measured case had a halogen, a precursor or a large ligand, or was on Mo or a silicide.", "In all 26 whole reactions that were checked against tabulated enthalpies (of metal halides, carbonyls and RuO₄), all four methods put the way from the gaseous precursor to the film too far uphill, by a mean 1.6 to 1.9 eV a molecule (47% to 57% of the mean size). Their spread doesn't show this error, and how it's shared among the steps is unknown.", "A random 162 steps were searched again on PET-MAD alone, about three times as hard and from another seed. In rev-vdW-DF2 its top was over 0.1 eV lower (about 14% of a typical barrier) in 24, and that much higher in 11. Only 10 of the lower ones were converged saddles that lead to the products, and those were at most 0.5 eV lower.", "As a test of the program alone, VASP made r²SCAN+rVV10 single points on the same structures for 1099 steps of smaller fragments without spin. Its barriers differed from our DFT code's by a mean 0.004 eV (0.6% of their mean size), and by at most 0.03."], "outcome": "The top is a saddle that was converged on DFT's forces, with a negative curvature along its mode. DFT relaxations from its two sides gave the structures before and after it. Those could stop at 0.05 eV/Å, so either may be a shelf and no true minimum.", "top_above_the_reactants_eV": {"rev-vdW-DF2": 0.04, "r²SCAN+rVV10": 0.03, "optB88-vdW": 0.03, "RPBE": 0.09, "range": "0.06 eV, of values near zero (0.01 eV without RPBE)"}, "rates": {"about": "By transition-state theory, at kT/h over the highest in free energy of the top and the two sides, with no tunnelling, diffusion or count of equivalent paths. Where two fragments meet, a constant is per site, and is to be multiplied by both coverages. The adsorbate's atoms vibrate harmonically on a rigid slab, with imaginary modes and those under 50 cm⁻¹ raised to that, which understates the entropy of what is loosely bound.", "°C": [200, 300, 400], "forward": {"rev-vdW-DF2_zero_point_change_to_the_top_eV": 0.0, "rev-vdW-DF2_prefactor_over_the_top_at_300_°C_per_s": "3.0e+12", "log10_rate_constant_per_s": {"rev-vdW-DF2": [12.0, 12.1, 12.2], "r²SCAN+rVV10": [12.1, 12.2, 12.2], "optB88-vdW": [12.2, 12.2, 12.3], "RPBE": [11.5, 11.7, 11.8], "range": [0.7, 0.5, 0.5], "range_without_RPBE": [0.2, 0.1, 0.1]}}}, "in_rev-vdW-DF2": {"apart": {"Ti(HCl)(NH)Cl*": "Ti to 1 N and 4 Ti; Cl to 1 Ti; N to 1 Ti", "Ti(NH)Cl*": "Ti to 1 N and 4 Ti; Cl to 1 Ti; N to 1 Ti"}, "along_the_path": {"before": {"eV_against_the_top_on_the_structures_mesh": -0.04, "parting_Ti1–Cl2_Å": 2.69, "bonded": "Ti to 1 N and 4 Ti; Cl to 1 Ti; N to 1 Ti"}, "top": {"eV_against_the_top_on_the_structures_mesh": 0.0, "parting_Ti1–Cl2_Å": 3.26, "bonded": "Ti to 1 N and 4 Ti; Cl to 1 Ti; N to 1 Ti"}, "after": {"eV_against_the_top_on_the_structures_mesh": -0.23, "parting_Ti1–Cl2_Å": 4.53, "bonded": "Ti to 1 N and 4 Ti; Cl to 1 Ti (×2); N to 1 Ti"}}, "at_the_top": {"bonds_to_the_slab_Å": {"Ti1–N(s)": [1.92], "Ti1–Ti(s)": [2.82, 2.96, 3.06, 3.07], "Cl4–Ti(s)": [2.76], "N5–Ti(s)": [2.1]}, "own_bonds_Å": {"Cl2–H3": 1.33, "Ti1–Cl4": 2.41, "Ti1–N5": 1.81, "N5–H6": 1.02}, "bader_charge_e": -0.31, "bader_charges_e": {"Ti1": 1.45, "Cl2": -0.4, "H3": 0.33, "Cl4": -0.71, "N5": -1.33, "H6": 0.36}, "work_function_eV": {"clean": 3.17, "with_it": 3.57}, "d_band_centre_of_the_bonded_atoms_when_clean_eV": 0.79, "moment_of_the_cell_μB": 0.78, "largest_move_of_a_slab_atom_Å": 0.22, "wavenumbers_cm-1": "40i 38 58 72 98 132 149 158 261 313 396 424 453 489 555 745 2358 3440", "structure_Å": "Ti1 0.00 0.00 1.94; Cl2 1.29 -2.79 3.01; H3 2.00 -1.67 3.01; Cl4 2.25 0.43 2.68; N5 -1.76 -0.41 2.13; H6 -2.56 -0.63 2.72; Ti(s) 0.55 -2.23 -0.10; Ti(s) -0.32 2.11 -0.11; Ti(s) 2.28 0.37 -0.08; Ti(s) -2.04 -0.49 0.05; N(s) 0.12 -0.06 0.03"}}, "notes": ["HCl* has no energy, as it relaxed to Cl* + H*."], "doubts": ["Some of these results are doubtful; see the notes after them."], "notes_on_the_results": {"doubts": ["No minimum was found for HCl on this face, so the barrier leaves out the products. With HCl as a gas they lie 0.32 eV above the reactants in rev-vdW-DF2, and 0.28 eV above this top, so freeing it takes at least that much more."]}, "run_times": ["a search for a fragment's poses with the learned potential PET-MAD (102 atoms): 437 s on 16 vCPUs (Intel Xeon).", "a search for a step's saddles with the learned potential PET-MAD (102 atoms): 2,082 s on 16 vCPUs (Intel Xeon).", "rev-vdW-DF2 search for a saddle and its ends in our DFT code, with the learned potential PET-MAD choosing the steps, 2 runs (102 atoms): 784 to 806 s each on 16 vCPUs (AMD EPYC).", "rev-vdW-DF2 relaxation of a slab in our DFT code (96 atoms): 72 s on 16 vCPUs (Intel Xeon).", "rev-vdW-DF2 single point on a slab in our DFT code, with a search for lower electronic states, 2 runs (96 atoms): 30 to 1,072 s each on 16 vCPUs (AMD EPYC, Intel Xeon).", "r²SCAN+rVV10 single point on a slab in our DFT code, with a search for lower electronic states (96 atoms): 222 s on 16 vCPUs (AMD EPYC).", "optB88-vdW single point on a slab in our DFT code, with a search for lower electronic states (96 atoms): 52 s on 16 vCPUs (AMD EPYC).", "RPBE single point on a slab in our DFT code, with a search for lower electronic states (96 atoms): 204 s on 16 vCPUs (Intel Xeon).", "searches for saddles and their ends with a learned potential, and not DFT (102 atoms): 35 s on one shared H100.", "rev-vdW-DF2 single point on a slab in our DFT code, with a search for lower electronic states (102 atoms): 360 s on 32 vCPUs (Intel Xeon).", "r²SCAN+rVV10 single point on a slab in our DFT code, with a search for lower electronic states (102 atoms): 541 s on 32 vCPUs (Intel Xeon).", "optB88-vdW single point on a slab in our DFT code, with a search for lower electronic states (102 atoms): 854 s on 32 vCPUs (Intel Xeon).", "RPBE single point on a slab in our DFT code, with a search for lower electronic states (102 atoms): 276 s on 32 vCPUs (Intel Xeon).", "rev-vdW-DF2 force constants of an adsorbate by finite differences in our DFT code (102 atoms): 1,712 s on 16 vCPUs (AMD EPYC)."]}